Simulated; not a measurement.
{"formula": "La3Sc2Sn3", "space_group": "P6_3/mcm", "property": "relaxed structure and formation energy", "method": {"name": "r²SCAN", "program": "dft", "known_error": "On alloys and other crystals with few anions or none in our tests, it missed measured formation enthalpies by 0.05 eV per atom and volumes by 1.5% on average. Its competing phases and elements may have used any of our builds. Put on one zero, their energies agreed within 0.13 meV per atom in nine of ten, but about one magnetic run in fifty ended in another state."}, "notes": ["A learned potential took the relaxation's first steps, and DFT finished it. No distortion of lower symmetry was looked for, except any that an order of spins or orbitals brings, so the crystal may be unstable against one.", "The values with spin–orbit coupling rest on a further run, with no atom moved and the spins started along c. All the others leave it out.", "The hull is built from a list of measured and predicted phases of these elements, in the same method. Most of those were relaxed by a learned potential and then loosely by DFT, which in a few left the potential's cell as it was.", "In our tests the cohesive energies of 22 transition metals missed by 0.4 eV per atom on average, and a compound carries its elements' errors in proportion.", "The states at the Fermi level are averaged over about 0.1 eV.", "The formation energy is relative to double hcp La, hcp Sc (ferromagnetic in r²SCAN, unlike the real metal; the moments lower that metal by about 40 meV per Sc atom) and grey Sn.", "Our list of phases has no other structure of this formula, so none was compared.", "r²SCAN puts grey tin, the reference for Sn, about 0.1 eV per atom too far below white tin, the metal (against the real difference in Mehl et al., arXiv:2010.07168). So a metal's formation energy can be about 0.1 eV too high for each Sn atom, as our fit to measured intermetallics also finds, with a wide scatter. That changes its energy above the hull only where elemental Sn is a competing phase.", "r²SCAN can give a metal moments that are too large, or that the real one lacks, and can choose the wrong order."], "values": {"formation_energy_eV_per_atom": -0.759, "energy_above_hull_meV_per_atom": 73, "cohesive_energy_eV_per_atom": 4.46, "band_gap_eV": 0.0, "states_at_fermi_level_per_eV_per_atom": 0.57, "unenhanced_sommerfeld_coefficient_mJ_per_K2_per_mol_of_atoms": 1.34, "density_g_per_cm3": 5.99, "volume_Å3_per_atom": 29.9, "magnetic_order": "ferromagnetic", "kind_of_order_is_decided_in_this_method": true, "net_moment_μB_per_formula_unit": 2.77, "formation_energy_with_spin_orbit_eV_per_atom": -0.761, "band_gap_with_spin_orbit_eV": 0.0, "states_at_fermi_level_with_spin_orbit_per_eV_per_atom": 0.58, "dimensions_of_bonding": 3, "is_polar": false, "nearest_neighbours_Å": {"La–Sn": 3.2, "Sc–Sc": 3.25}, "neighbours": {"La": "5 Sn (1 at 3.20, 2 at 3.21 and 2 at 3.50 Å), 4 Sc at 3.84 Å and 6 La (4 at 4.02 and 2 at 4.10 Å)", "Sc": "2 Sc at 3.25 Å, 6 Sn at 3.26 Å and 6 La at 3.84 Å", "Sn": "5 La (1 at 3.20, 2 at 3.21 and 2 at 3.50 Å) and 4 Sc at 3.26 Å"}, "shortest_distances_of_other_pairs_Å": {"Sn–Sn": 3.77}, "lowest_mixture_of_other_formulas": [{"formula": "LaScSn", "space_group": "I4/mmm", "share_of_atoms": 0.482, "formation_energy_eV_per_atom": -0.778, "structure_is_by_analogy": true}, {"formula": "La4Sn3", "space_group": "I-43d", "share_of_atoms": 0.375, "formation_energy_eV_per_atom": -0.931, "structure_is_by_analogy": true}, {"formula": "Sc5Sn3", "space_group": "P6_3/mcm", "share_of_atoms": 0.143, "formation_energy_eV_per_atom": -0.753, "structure_is_from": "the Materials Project"}], "energy_above_that_mixture_meV_per_atom": 73}, "structure": {"cell": {"a": 9.216, "c": 6.504}, "sites": [["La", "6g", 0.2567, 0, 0.25], ["Sc", "4d", "1/3", "2/3", 0], ["Sn", "6g", 0.6039, 0, 0.25]], "relaxed_in": "r²SCAN", "before_relaxation": {"source": "a calculated one from the Alexandria database", "space_group": "P6_3/mcm", "cell": {"a": 9.181, "c": 6.441}, "sites": [["La", "6g", 0.2474, 0, 0.25], ["Sc", "4d", "1/3", "2/3", 0], ["Sn", "6g", 0.5984, 0, 0.25]]}}, "run_times": {"relaxation_and_ground_state": ["The learned potential PET-MAD, first guess at the structure, which DFT may not use (16 atoms): 12 s on 4 vCPUs (AMD EPYC).", "r²SCAN single point, 2 runs (16 atoms): 17 s (150 k-points, light settings) and 36 s (36 k-points, spin-polarised) on 4 vCPUs (AMD EPYC).", "r²SCAN single point, 10 runs (spin-polarised): from 17 s to 3.4 min (both of those: 16 atoms, 150 k-points, light settings) on 16 vCPUs, summing to 9.8 min.", "r²SCAN relaxation, 5 runs (spin-polarised): from 37 s (16 atoms, 96 k-points, 2 steps) to 6.7 min (32 atoms, 144 k-points, 2 steps) on 16 vCPUs, summing to 13 min.", "r²SCAN single point (16 atoms, 150 k-points, spin-polarised, light settings): 2.5 min on 16 vCPUs (AMD EPYC).", "r²SCAN single point with band energies (16 atoms, 288 k-points, bands at 68 k-points, spin-polarised): 59 s on 16 vCPUs (AMD EPYC).", "r²SCAN single point with density of states (16 atoms, 80 k-points, 640-point k-mesh for the density of states, spin-polarised): 28 s on 16 vCPUs (AMD EPYC).", "r²SCAN+SOC single point with density of states (16 atoms, 80 k-points, 640-point k-mesh for the density of states): 1.7 min on 16 vCPUs (AMD EPYC).", "Together these used 7.7 vCPU-hours."]}}